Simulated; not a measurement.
{"formula": "K3NaIn2Br6", "space_group": "C2/m", "property": "band gap", "method": {"name": "HSE06, without phonons or spin–orbit coupling, but for the values that name the coupling", "program": "dft", "known_error": "In our tests on 31 oxides and halides of Zn, Cd, Ga, In, Ge, Sn or Sb, HSE06's gap was nearly always narrower than the measured one, by 0.55 eV on average."}, "notes": ["Coordinates of k are in the reciprocal axes of the conventional cell."], "structure": {"cell": {"a": 7.979, "b": 13.795, "c": 7.819, "beta": 109.95}, "sites": [["K", "2a", 0, 0, 0], ["K", "4g", 0, 0.3266, 0], ["Na", "2d", 0, 0.5, 0.5], ["In", "4h", 0, 0.1641, 0.5], ["Br", "4i", 0.2691, 0, 0.7452], ["Br", "8j", 0.2373, 0.3431, 0.7422]], "relaxed_in": "r²SCAN+rVV10", "starting_structure": "a calculated one from the Alexandria database"}, "values": {"band_gap_eV": 3.57, "gap_type": "direct", "valence_top_at": "zone-boundary point k = (0, 0, 0.5)", "conduction_bottom_at": "zone-boundary point k = (0, 0, 0.5)", "least_direct_gap_eV": 3.57, "band_gap_with_spin_orbit_eV": 3.55}, "ground_state": {"method": "r²SCAN+rVV10", "program": "dft", "energy_above_hull_meV_per_atom": 42, "band_gap_eV": 3.06, "magnetic_order": "none"}, "notes_on_the_results": {"notes": ["The valence bands are as high at Γ, to within 0.01 eV.", "The gap with spin–orbit coupling is HSE06's, less the 0.02 eV that the coupling takes from the gap in r²SCAN on this structure."]}, "run_times": {"this_property": ["HSE06 single point with band energies (12 atoms, 18 k-points, bands at 6 k-points): 21 s on 16 vCPUs (Intel Xeon).", "r²SCAN single point, 2 runs (12 atoms): 10 s (3×3×3 k-mesh) and 15 s (96 k-points) on 4 vCPUs (Intel Xeon).", "r²SCAN single point with band energies (12 atoms, 3×3×3 k-mesh, bands at 81 k-points): 12 s on 16 vCPUs (Intel Xeon).", "r²SCAN single point with band energies, 2 runs (12 atoms, 3×3×3 k-mesh): 11 s (bands at 11 k-points) and 20 s (bands at 34 k-points) on 4 vCPUs (Intel Xeon).", "r²SCAN+SOC single point with band energies (12 atoms, 3×3×3 k-mesh, with a search for the band edges over many further k-points): 12 s on 16 vCPUs (Intel Xeon).", "Together these used 16 vCPU-minutes.", "Of these, the runs added for a study of the band edges with spin–orbit coupling (methods run: r²SCAN, r²SCAN+SOC) used 10 vCPU-minutes.", "A calculation may also rest on runs that weren't added for it."]}}